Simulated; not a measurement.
{"formula": "Na2CuPt2O6", "space_group": "C2/m", "property": "altermagnetism and spin splitting", "method": {"name": "r²SCAN+U (U = 3 eV on Cu)", "program": "dft", "known_error": "Its classing of a given order agreed with a second analysis for all 137 antiferromagnets in our tests, so it is as sure as the calculated order and structure."}, "notes": ["These values belong to the calculated collinear order, which may well not be the real one, and another order would have others.", "The values leave out spin–orbit coupling.", "The remaining notes are on the crystal's structure and ground state.", "In our tests on ten oxides and oxychlorides of divalent Cu, the gap in r²SCAN with a U missed measured ones by 0.4 eV on average, and was from 1.0 too narrow to 0.4 too wide.", "r²SCAN+U can choose the wrong magnetic order, or give one to a crystal that really has none.", "Where Cu is beyond divalent, the gap and the moments can be false: r²SCAN with a U gave both to LaCuO₃, whose films are paramagnetic metals (Wang et al., arXiv:2504.07369, 2025)."], "caution": "The crystal's structure or ground state is in some doubt; see the notes after the results.", "values": {"is_altermagnet": false, "largest_spin_moment_within_a_sphere_μB": 0.7}, "structure": {"cell": {"a": 5.244, "b": 9.46, "c": 5.571, "beta": 107.42}, "sites": [["Na", "4g", 0, 0.1601, 0], ["Cu", "2c", 0, 0, 0.5], ["Pt", "4h", 0, 0.3348, 0.5], ["O", "4i", 0.2655, 0, 0.3161], ["O", "8j", 0.2318, 0.1791, 0.697]], "relaxed_in": "r²SCAN+U (U = 3 eV on Cu)", "starting_structure": "a calculated one from the Alexandria database"}, "ground_state": {"method": "r²SCAN+U", "program": "dft", "energy_above_hull_meV_per_atom": 0, "magnetic_order": "antiferromagnetic", "kind_of_order_is_decided_in_this_method": false}, "notes_on_the_results": {"notes": ["In the calculated order, spins are opposed in all of the Cu–Cu pairs at 5.24 Å and in half at 5.41 Å. The real crystal's pattern can be another.", "It isn't an altermagnet, since a translation takes one spin's atoms to the other's, which makes the two spins' bands the same at every k-point. None of the orders that were searched is one.", "The remaining notes are on the crystal's structure and ground state.", "The magnetic order is undecided, since the lowest states are too close to rank with confidence.", "The gap depends on the order: in r²SCAN+U and on the same k-points, another state, with a net moment of 1.0 μB per formula unit, has a gap that is 0.18 eV narrower."]}}